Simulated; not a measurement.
{"material": "amorphous Ta₈₁Bi₁₉ oxide", "family": "optical oxide films and glasses", "design": {"base": "Ta", "second": "Bi", "second_percent": 19, "third": null, "third_percent": 0, "fourth": null, "fourth_percent": 0}, "nominal_atomic_percent": {"Bi": 5.74, "O": 69.79, "Ta": 24.47}, "method": "One cell of this glass, which learned potentials quenched from the melt and DFT then relaxed. One cell's values scatter about the glass's. Springs kept the hot anions from pairing. So fast a quench leaves more disorder than a real glass has, and the composition may really crystallise or unmix. VASP then calculated the cells in r²SCAN+rVV10 at one k-point, without spin. A cell counts as relaxed if no force is over 0.15 eV/Å. A learned potential proposes how the ions follow a strain or a field, and directions in which it slides are pinned. That can leave one cell's modulus a fifth too high. The moduli are Voigt's averages, an upper bound. Neighbours are counted within 1.32 times the cation's usual distance to its three nearest anions, and their means are over the cations. The mean bond length averages each kind of bond's median. The formation energy is from the elements' crystals and molecules, whose runs had their own cutoff and k-meshes, with no correction. The electrons' responses are plain r²SCAN's. ε∞ and the Born charges are from our DFT code, by perturbation theory on a 3×3×3 mesh, and the ions' part of κ from its r²SCAN+rVV10 forces at one k-point. For the charges and the ions' part, our DFT code first relaxed each cell's atoms and volume again, in r²SCAN+rVV10. ε∞, the other values and any relaxed structure shown are of the cells as VASP had relaxed them. The spectrum is VASP's, of independent electrons on a 2×2×2 mesh, with the empty bands raised by HSE06's shift. Tauc's line is fitted where α is 30,000 to 200,000 per cm, and no gap is given where it ends well below the cells' lowest transitions. The index is at 633 nm, from our DFT code's ε∞, with that spectrum's dispersion.", "check_against_measurements": {"summary": "Against measurements on dense films and bulk glasses of oxides and oxynitrides, this method's mean error, and its root-mean-square error in a change, were: density 1% low and 5% (45 cases); Young's modulus 18% low and 21% (29 cases); index 1% high and 3% (34 cases); dielectric constant κ 3% low and 37% (76 cases); Tauc gap 13% low and 23% (31 cases, and 1 with no value). Over amorphous materials of all sorts, they were 1% high and 2% for 50 bond lengths, and 1% high and 13% for 53 coordination numbers. No formation energy or thermal conductivity was compared. Those cases had ε∞, the Born charges and the forces from VASP, so the index and κ with our DFT code's haven't been compared with measurements.", "properties": {"density": {"bar": "met", "least_change_taken_as_resolved": "12%"}, "Young's modulus": {"bar": "missed, with an error in a change of 21% (23% among films), against a bar of 11% and 64% for predicting no change", "least_change_taken_as_resolved": "26%"}, "refractive index": {"bar": "missed, with an error in a change of 4.1% among films, against a bar of 3.5% and 19% for predicting no change", "least_change_taken_as_resolved": "7%"}, "dielectric constant κ": {"bar": "missed, with an error in a change of 37% (45% among films), against a bar of 15% and 90% for predicting no change", "least_change_taken_as_resolved": "57%"}, "Tauc gap": {"bar": "missed, with an error in a change of 23%, against a bar of 9% and 39% for predicting no change", "least_change_taken_as_resolved": "26%"}, "mean bond length": {"bar": "missed, with an error in a change of 2.7% among films, against a bar of 2% and 22% for predicting no change", "least_change_taken_as_resolved": "4%"}, "mean coordination number": {"bar": "missed, with an error in a change of 13% (15% among films), against a bar of 10% and 69% for predicting no change", "least_change_taken_as_resolved": "17%"}}}, "atoms_in_the_cell": {"Bi": 6, "O": 69, "Ta": 24}, "density_g_per_cm3": 7.936, "youngs_modulus_gpa": 98.373, "mean_coordination": 5.8, "mean_bond_length_angstrom": 2.044, "formation_energy_ev_per_atom": -2.795, "static_dielectric_constant": 25.605, "refractive_index": 2.193, "tauc_gap_ev": 4.334, "bulk_modulus_gpa": 75.285, "shear_modulus_gpa": 38.36, "electronic_dielectric_constant": 4.589, "hse06_gap_between_levels_at_gamma_ev": 4.295, "failures": [], "structure_from_the_learned_potential": {"cubic_cell_side_angstrom": 11.248, "positions_angstrom": {"Bi": [[3.142, 1.838, 1.175], [0.659, 5.339, 7.545], [0.2, 3.865, 0.172], [4.261, 8.207, 9.73], [6.041, 9.468, 1.753], [2.495, 0.868, 4.649]], "O": [[8.419, 5.874, 2.835], [0.586, 1.572, 4.474], [4.529, 3.736, 8.1], [1.475, 8.249, 2.616], [4.401, 1.662, 10.091], [9.366, 1.84, 1.324], [2.528, 10.883, 2.862], [7.684, 10.05, 5.121], [8.193, 8.093, 0.879], [3.178, 7.739, 4.797], [10.818, 6.476, 3.561], [9.307, 5.369, 8.153], [1.665, 5.019, 1.047], [2.239, 11.183, 0.31], [10.036, 8.237, 10.004], [5.136, 6.196, 10.907], [2.801, 9.85, 9.277], [6.837, 8.259, 6.881], [9.354, 8.778, 3.312], [1.874, 2.743, 10.626], [5.336, 10.69, 8.698], [0.991, 9.206, 11.213], [1.677, 3.486, 7.953], [10.266, 3.62, 3.177], [6.364, 9.565, 10.877], [8.142, 3.867, 4.779], [2.193, 0.848, 8.776], [5.252, 0.234, 0.977], [8.311, 6.325, 5.433], [7.298, 1.238, 10.29], [1.997, 10.31, 6.532], [10.749, 6.934, 0.871], [10.432, 11.084, 2.852], [7.869, 9.935, 8.623], [3.81, 1.491, 7.112], [2.166, 5.274, 3.99], [10.904, 4.7, 5.694], [3.988, 8.967, 1.195], [6.8, 2.98, 7.279], [5.023, 10.6, 6.27], [0.719, 7.676, 5.702], [6.875, 4.039, 9.88], [3.874, 8.683, 7.442], [9.28, 2.886, 9.791], [0.903, 7.719, 8.5], [10.564, 10.105, 5.724], [6.857, 5.371, 7.808], [9.051, 1.153, 4.452], [0.353, 5.528, 9.956], [4.688, 6.547, 8.32], [5.486, 6.306, 5.562], [4.134, 3.895, 5.318], [3.66, 4.384, 10.142], [6.141, 1.951, 5.115], [7.635, 7.381, 9.28], [7.697, 0.598, 6.873], [5.725, 4.71, 3.42], [0.076, 10.183, 8.522], [6.33, 7.601, 3.214], [4.056, 3.901, 1.465], [3.777, 6.192, 2.312], [9.223, 2.823, 7.083], [2.638, 5.905, 6.747], [2.533, 7.115, 10.779], [0.886, 2.085, 1.757], [3.221, 2.527, 3.368], [11.038, 0.889, 10.418], [9.695, 7.981, 7.268], [8.948, 10.597, 11.092]], "Ta": [[8.271, 8.972, 10.184], [5.055, 2.76, 6.425], [8.005, 6.875, 7.449], [3.977, 7.072, 6.426], [0.441, 7.384, 10.395], [2.964, 2.752, 9.026], [6.748, 6.127, 4.136], [6.774, 10.225, 6.928], [3.397, 5.608, 0.59], [9.727, 4.978, 4.367], [5.391, 5.06, 9.35], [3.831, 4.402, 3.378], [8.023, 2.181, 5.748], [1.521, 7.04, 4.091], [0.062, 8.863, 7.102], [9.403, 7.339, 2.106], [9.383, 10.395, 4.364], [5.708, 0.346, 10.387], [9.196, 1.214, 10.879], [10.747, 1.742, 2.932], [8.27, 3.832, 8.451], [2.283, 9.614, 1.509], [1.155, 10.92, 9.901], [3.468, 10.679, 7.576]]}}, "structure_relaxed_by_dft": {"cubic_cell_side_angstrom": 11.192, "positions_angstrom": {"Bi": [[3.169, 1.82, 1.154], [0.636, 5.341, 7.505], [0.187, 3.838, 0.187], [4.31, 8.197, 9.714], [6.067, 9.416, 1.817], [2.472, 0.864, 4.635]], "O": [[8.368, 5.825, 2.788], [0.546, 1.574, 4.481], [4.534, 3.719, 8.088], [1.456, 8.199, 2.593], [4.369, 1.656, 10.063], [9.28, 1.84, 1.333], [2.527, 10.822, 2.855], [7.588, 9.985, 5.039], [8.127, 8.045, 0.861], [3.192, 7.718, 4.777], [10.76, 6.45, 3.53], [9.302, 5.37, 8.096], [1.66, 5.01, 1.07], [2.273, 11.116, 0.308], [9.974, 8.173, 9.958], [5.137, 6.194, 10.887], [2.775, 9.786, 9.259], [6.765, 8.212, 6.817], [9.29, 8.725, 3.278], [1.869, 2.72, 10.58], [5.267, 10.634, 8.66], [0.954, 9.171, 11.173], [1.667, 3.472, 7.908], [10.21, 3.604, 3.123], [6.315, 9.529, 10.839], [8.068, 3.878, 4.736], [2.177, 0.829, 8.725], [5.248, 0.263, 1.002], [8.288, 6.305, 5.395], [7.263, 1.27, 10.197], [1.906, 10.194, 6.553], [10.709, 6.859, 0.847], [10.387, 11.004, 2.807], [7.779, 9.878, 8.569], [3.764, 1.494, 7.088], [2.112, 5.199, 4.01], [10.864, 4.633, 5.651], [4.013, 8.9, 1.213], [6.781, 2.93, 7.257], [4.957, 10.58, 6.223], [0.719, 7.627, 5.669], [6.887, 4.025, 9.861], [3.855, 8.657, 7.42], [9.29, 2.894, 9.737], [0.901, 7.688, 8.444], [10.483, 10.083, 5.687], [6.86, 5.318, 7.757], [8.976, 1.158, 4.368], [0.38, 5.481, 9.885], [4.72, 6.534, 8.286], [5.48, 6.249, 5.524], [4.097, 3.916, 5.323], [3.642, 4.393, 10.1], [6.084, 1.948, 5.069], [7.538, 7.339, 9.223], [7.693, 0.572, 6.788], [5.705, 4.646, 3.402], [0.039, 10.14, 8.51], [6.265, 7.536, 3.152], [4.069, 3.893, 1.47], [3.721, 6.165, 2.362], [9.201, 2.818, 7.015], [2.648, 5.886, 6.729], [2.528, 7.102, 10.742], [0.894, 2.063, 1.744], [3.183, 2.5, 3.376], [11.0, 0.916, 10.417], [9.646, 7.974, 7.219], [8.893, 10.547, 11.033]], "Ta": [[8.229, 8.91, 10.132], [5.023, 2.757, 6.404], [8.004, 6.865, 7.39], [3.997, 7.044, 6.416], [0.472, 7.338, 10.332], [2.951, 2.743, 8.978], [6.727, 6.066, 4.092], [6.714, 10.171, 6.871], [3.392, 5.586, 0.603], [9.694, 4.956, 4.327], [5.407, 5.046, 9.325], [3.8, 4.371, 3.387], [7.971, 2.178, 5.692], [1.552, 6.996, 4.07], [0.1, 8.885, 7.042], [9.37, 7.283, 2.082], [9.304, 10.348, 4.313], [5.694, 0.34, 10.356], [9.142, 1.223, 10.823], [10.687, 1.719, 2.908], [8.255, 3.821, 8.389], [2.292, 9.55, 1.504], [1.135, 10.861, 9.89], [3.414, 10.631, 7.564]]}}, "run_times": ["r²SCAN response to a field in our DFT code, 8 runs (99 to 100 atoms): 40 to 48 s each on one H100.", "r²SCAN+rVV10 relaxation in our DFT code, 4 runs (99 to 100 atoms): 115 to 162 s each on 8 vCPUs (AMD EPYC, Intel Xeon).", "r²SCAN+rVV10 force constants in our DFT code, along moves proposed by the learned potential PET-MAD-S 1.6, 4 runs (99 to 100 atoms): 211 to 254 s each on 8 vCPUs (AMD EPYC)."]}